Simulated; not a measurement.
{"formula": "Co4Al3Ge", "space_group": "Pmmm", "property": "magnetic moments under pressure", "method": {"name": "r²SCAN, from cells of slightly less and more volume with the shape and atoms relaxed, at 0 K", "program": "dft", "known_error": "In our tests of r²SCAN on three strongly magnetic metals, the net moment's fall with pressure was within 12% of the measured one in two of them, but three times too small in YFe₂, and in 29 crystals whose d ln m/d ln V was 1 or more, another meta-GGA found no magnetic order in half, and typically differed by a factor of two in the rest."}, "notes": ["The remaining notes are on the crystal's structure and ground state.", "r²SCAN puts the magnetic metals Cr, Fe and Co too low in energy beside many of their compounds, so one that has been made can seem unstable, most of all where that element is among its competing phases.", "r²SCAN can give a metal moments that are too large, or that the real one lacks, and can choose the wrong order."], "caution": "The crystal's structure or ground state is in some doubt; see the notes after the results.", "structure": {"cell": {"a": 2.887, "b": 3.994, "c": 7.982}, "sites": [["Co", "1a", 0, 0, 0], ["Co", "1c", 0, 0, 0.5], ["Co", "2r", 0, 0.5, 0.2565], ["Al", "1f", 0.5, 0.5, 0], ["Al", "2s", 0.5, 0, 0.2448], ["Ge", "1h", 0.5, 0.5, 0.5]], "relaxed_in": "r²SCAN", "starting_structure": "a calculated one from the Alexandria database"}, "values": {"log_moment_slope_with_log_volume": 1.91, "hydrostatic_bulk_modulus_GPa": 185}, "ground_state": {"method": "r²SCAN", "program": "dft", "energy_above_hull_meV_per_atom": 27, "magnetic_order": "antiferromagnetic"}, "notes_on_the_results": {"notes": ["With 2% less and more volume (steps of 0.02 in ln V), and the shape and atoms relaxed, in the same magnetic order, the pressure changes by +3.87 and −3.54 GPa, which is a bulk modulus of 185 GPa. Each 1% of volume changes a by 0.36%, b by 0.32% and c by 0.32%.", "The integral of the spin density's size, which is 0.45 μB per atom, changes by −3.76% when squeezed and by +3.89% when stretched, so d ln m/d ln V is 1.91.", "The remaining notes are on the crystal's structure and ground state.", "In its magnetic order, a distortion strains the crystal by up to 1.4%, which is averaged out in the structure that is given."]}, "run_times": {"this_property": ["r²SCAN relaxation in a fixed cell, 7 runs (16 atoms, 500 k-points, spin-polarised): from 25 s (1 step) to 54 s (4 steps) on 16 vCPUs (AMD EPYC), summing to 4.8 min."]}}